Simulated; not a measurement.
{"title": "Selective deposition: H₂ [hydrogen] on what MoOF₄ [tetrafluorooxomolybdenum] leaves on amorphous Si₃N₄ with 4.3 NH₂ and 4.3 NH per nm²", "notation": "A star marks what is bound to the surface. Where an atom is called the face's, it may be the fragment's.", "series": [{"series": "Selective deposition: H₂ [hydrogen] on what MoOF₄ [tetrafluorooxomolybdenum] leaves on each surface", "what_changes": "the surface"}, {"series": "Selective deposition: H₂ [hydrogen] on what each precursor leaves on amorphous Si₃N₄ with 4.3 NH₂ and 4.3 NH per nm²", "what_changes": "the precursor"}, {"series": "Selective deposition: each co-reactant on what MoOF₄ [tetrafluorooxomolybdenum] leaves on amorphous Si₃N₄ with 4.3 NH₂ and 4.3 NH per nm²", "what_changes": "the co-reactant"}], "method": {"slab": "The slab was cut from a glass that learned NEP potentials quenched from the melt, and that r²SCAN+rVV10 relaxed to zero stress. Its lower part is held, and the cut bonds there are capped with H. The learned PET-MAD-S 1.6 annealed both the glass and the slab's top, and r²SCAN+rVV10 then chose among several forms. It carries the product of the fastest first reaction that was found, N–H* + MoOF₄ → N–MoOF₃* + HF. For this record DFT relaxed all but the 39 held atoms of the slab's 109 (MoSi₃₁N₄₆H₂₇OF₃), in a periodic cell of 10.73 by 10.87 Å at 87° (1.16 nm²) that is 27.5 Å high.", "dft": "Plane-wave PAW DFT, with a cutoff of 570 eV (around which the plane waves fade out), the Γ point alone, Gaussian smearing of 0.01 eV and a dipole correction. Each gas is one molecule in a box, at the same cutoff. Structures were converged on r²SCAN+rVV10's own forces, to 0.03 eV/Å unless a doubt says otherwise, by our optimiser, in which a learned potential only chooses the next point. Each energy is then a single point with a search for lower electronic states, magnetic ones included. The values in HSE06-D3(BJ), optB88-vdW and rev-vdW-DF2 are such single points on r²SCAN+rVV10's structures, and not those methods' own minima or saddles. ωB97M-V was run only where r²SCAN+rVV10 gives the slab a gap of over 1.2 eV in all the states concerned.", "search_for_poses": "The bound state is the lowest unreacted one that the searches for reactions met, so only places near the reacting sites were tried.", "search_for_reactions": "The sorts of reaction were chosen by rule, from the molecule's groups and the face's sites. Each was searched with the potential PET-MAD (PET-MAD-S 1.6, learned from r²SCAN without spin), with D3(BJ) added, from many docked starts at a few sites of each kind, by climbing from half-made bonds and by driving them. A second search with a learned potential proposed further paths. DFT followed the likeliest paths of the likeliest sorts, going by their tops and by how firmly their products are held. A product is its own path's, and a lower one may lie at another site. A saddle has a negative curvature in DFT, and was followed down on both sides. No barrier was searched for between the gas, the bound state and a path's own start. A lower path, or another reaction altogether, may exist.", "warnings": "The optimiser's points go through the program's interface for dynamics, which can warn of a trajectory's energy whenever the search jumps to an unrelated structure. A real change of electronic state at a given structure shows against its single point, and is then listed as a doubt.", "states": "All of these are r²SCAN+rVV10's, unless a key names another method. An atom's number is its place in the cell, and a bonded neighbour is any atom within about 1.3 times the sum of the covalent radii, which at a saddle can be a mere contact. Energies count from the surface before the step, with any arriving gas far away. An imaginary wavenumber is from DFT's curvature along a direction that the optimiser's model gave, so its size is a lower limit. A slab's gap and edges are those of the whole thin slab at its k-points, surface states and underside included, so they aren't the material's own. Where a molecule has no bound empty level, its LUMO is a state of its box. The dipole is the whole cell's, and is positive where its positive end is on top. Positions are those of the molecule and the atoms that hold it, with the vacuum along +z."}, "known_errors": ["This method's transition states missed our check against measurements: r²SCAN+rVV10 put 18 of 19, mostly of small molecules on silicon and metals, lower against the gas than experiments do, and was off by 0.38 eV on average (76% of their mean size, or 3.7 decades in a rate at 250 °C), and rev-vdW-DF2 by 0.30 eV (59%). A second check judged r²SCAN+rVV10's mean errors by pass marks that we fixed beforehand. Its measurements are mostly of small molecules, and its desorptions mostly of weakly bound ones, near 200 K. The 55 free-energy barriers to desorption from metals were 22% off, mostly too high, which passes, but is no better than guessing one value for all (rev-vdW-DF2 was 30% off, mostly too low, and misses). Without Au and Ag r²SCAN+rVV10's error is 32%, which would miss. The 31 on bare oxides and graphite were 18% off, which passes (rev-vdW-DF2 was 29% off, and misses). The 20 prefactors of desorption were 1.5 decades off, mostly too high, which only just passes, but is no better than guessing one value for all. The 16 free-energy barriers to a first reaction on metals were 26% off, mostly too low, which misses (rev-vdW-DF2 was 26% off, mostly too low, and misses). The 14 free-energy barriers to a layer's decomposition on metals were 51% off, mostly too high, which misses, and is no better than guessing one value for all (rev-vdW-DF2 was 50% off, and misses). The worst was four times too high, in a perfect layer that left its fragments no free site, and 3 more layers gave no value. The 10 chances that a precursor reacts at a collision were 4.2 decades off, too high in 8, which misses, and is no better than guessing one value for all (rev-vdW-DF2 was 4.0 decades off, too high in 8, and misses). About half of those references are our estimates from the dose that saturates a face, whereas the calculation is for its best site. The 12 chances that H₂ or CH₄ reacts at a collision with a metal were 1.6 decades off, too high in 12, which passes (rev-vdW-DF2 was 1.0 decades off, too high in 10, and passes). The 43 full layers' densities were 27% off, which misses. On metals the outcome was right for 42 of 43 molecules that react on heating, and 18 of 27 that leave whole, which misses. Another 5 of its slowest cases hadn't ended. No rate was checked for a precursor of Mo, Ru or Hf, on a native oxide, or for any precursor on a layer.", "In r²SCAN+rVV10, 39 bound states moved by 0.02 eV on average (1% of the binding), and by 0.2 eV at most. The tops of 34 fastest reactions moved by 0.11 eV (11% of the barrier): four were lower by 0.1 to 0.5 eV, and three were higher, the worst by 0.8 and 1.2 eV. Once a slower reaction's top fell by 0.5 eV, which made it the fastest. Both searches share their potentials and their rules for sites, so they can miss the same path.", "Outside the rates, energies are electronic ones, extrapolated to no smearing, with no zero-point, thermal or entropy terms and no spin–orbit coupling. They hold for this slab and coverage, and the slab's size wasn't varied for this case.", "The face is one ideal slab, without steps, defects or impurities other than any that its description names, and it carries one such molecule in each cell.", "These are calculated steps on ideal slabs, and no forecast of whether or where a film grows, even where the methods agree. A rule that we built on such steps called 22 of 50 published cases of selective deposition rightly (44%), where always saying “no selectivity” gets 25.", "The Si₃N₄ slab isn't in its lowest form. The values here count from the slab as it was prepared, unless they say otherwise."], "doubts": ["This is one patch of 1.2 nm² of one glass, whose sites differ from each other and from other patches'. Its top has tetrahedra that share an edge, which may be unusually reactive."], "binding": {"value": {"quantity": "adsorption energy, which is negative where it binds. With its sign turned it's the barrier to desorption, if none lies in the way of adsorption", "eV": {"r²SCAN+rVV10": -0.08, "HSE06-D3(BJ)": -0.11, "optB88-vdW": -0.11, "rev-vdW-DF2": -0.08}, "agreement": "The slab's 4 methods with dispersion agree on the sign, and span 0.03 eV, about a value near zero."}, "held_by": "no bond or hydrogen bond, going by distances", "shortest_distances_Å": {"its H to the face's F": 2.53}, "states": {"the surface alone": {"bonded_neighbours_Å": {"H90": "N72 1.01", "F109": "Mo105 1.90"}, "bader_charges_e": {"H90": 0.39, "F109": -0.66}, "gap_eV": {"r²SCAN+rVV10": 1.46, "HSE06-D3(BJ)": 2.37}, "band_edges_from_the_vacuum_eV": {"r²SCAN+rVV10": {"highest_filled": -5.9, "lowest_empty": -4.44}, "HSE06-D3(BJ)": {"highest_filled": -6.55, "lowest_empty": -4.17}}, "dipole_e_Å": -0.4}, "the free molecule": {"bonded_neighbours_Å": {"H110": "H111 0.74", "H111": "H110 0.74"}, "bader_charges_e": {"H110": 0.0, "H111": 0.0}, "homo_lumo_gap_eV": {"r²SCAN+rVV10": 10.91, "HSE06-D3(BJ)": 11.49}}, "the bound molecule": {"bonded_neighbours_Å": {"H90": "N72 1.01", "F109": "Mo105 1.90", "H110": "H111 0.74", "H111": "H110 0.74"}, "bader_charges_e": {"H90": 0.39, "F109": -0.67, "H110": 0.03, "H111": -0.03, "sum over the atoms from the gas": 0.0}, "gap_eV": {"r²SCAN+rVV10": 1.45, "HSE06-D3(BJ)": 2.36}, "dipole_e_Å": -0.4}}, "vibrations": {"method": "r²SCAN+rVV10, harmonic, with imaginary wavenumbers written as negative", "moving_atoms": "H2", "zero_point_energy_less_the_reactants_eV": 0.06, "wavenumbers_per_cm": [4376, 339, 206, 178, 163, 101]}, "positions_Å": "N72 0.86 8.81 13.88; H90 0.95 8.18 14.67; Mo105 1.78 4.21 15.74; F109 -0.08 4.23 16.15; H110 -0.92 6.60 15.87; H111 -0.94 7.34 15.86"}, "reactions": [{"sort": "transfer of its hydrogen to the fragment's F", "equation": "MoOF₃* + H₂ → MoHOF₂* + HF", "reacting_bonds": {"where_the_path's_search_began": "at the grafted Mo, with the proton brought to an NH₂ bonded to one Si", "bonds_to_form": ["Mo105–H110"], "bonds_to_break": ["H110–H111", "Mo105–F109"], "pairs_that_the_search_drew_together": ["H111–F109", "H111–N91"]}, "outcome": "Two saddles were found on the path.", "doubts": ["Where a top has no imaginary vibration, its softest one is taken as the reaction's.", "Some of these results are doubtful; see the notes after them."], "values": [{"quantity": "barrier, from the bound molecule to the highest saddle", "eV": {"r²SCAN+rVV10": 1.49, "HSE06-D3(BJ)": 1.48, "optB88-vdW": 1.53, "rev-vdW-DF2": 1.47}, "agreement": "The slab's 4 methods with dispersion span 0.06 eV, or 4% of r²SCAN+rVV10's value."}, {"quantity": "energy of the highest saddle, from the reactants apart", "eV": {"r²SCAN+rVV10": 1.41, "HSE06-D3(BJ)": 1.38, "optB88-vdW": 1.42, "rev-vdW-DF2": 1.39}, "agreement": "The slab's 4 methods with dispersion agree on the sign, and span 0.04 eV, or 3% of r²SCAN+rVV10's value."}, {"quantity": "reaction energy with all the products on the surface, from the reactants apart", "eV": {"r²SCAN+rVV10": 0.71, "HSE06-D3(BJ)": 0.51, "optB88-vdW": 0.75, "rev-vdW-DF2": 0.7}, "agreement": "The slab's 4 methods with dispersion agree on the sign, and span 0.24 eV, or 34% of r²SCAN+rVV10's value."}, {"quantity": "reaction energy with the by-product in the gas, from the reactants apart", "eV": {"r²SCAN+rVV10": 1.26, "HSE06-D3(BJ)": 0.96, "optB88-vdW": 1.25, "rev-vdW-DF2": 1.18}, "agreement": "The slab's 4 methods with dispersion agree on the sign, and span 0.30 eV, or 24% of r²SCAN+rVV10's value."}, {"quantity": "desorption energy of the by-product, which includes the surface's relaxation afterwards, with no barrier searched for", "eV": {"r²SCAN+rVV10": 0.55, "HSE06-D3(BJ)": 0.45, "optB88-vdW": 0.5, "rev-vdW-DF2": 0.48}, "agreement": "The slab's 4 methods with dispersion agree on the sign, and span 0.10 eV, or 18% of r²SCAN+rVV10's value."}], "notes": ["Where two minima follow each other on the path, the saddle between them wasn't located. They can differ in conformation or in bonding."], "states": [{"state": "the path's start", "is": "a minimum", "energy_eV": -0.07, "lengths_Å": {"Mo105–H110": 4.71, "H110–H111": 0.74, "Mo105–F109": 1.9, "H111–F109": 3.57, "H111–N91": 3.52}, "bonded_neighbours_Å": {"N91": "H93 1.01, H92 1.01, Si61 1.72", "Mo105": "O106 1.67, F108 1.89, F107 1.89, F109 1.90, N97 1.93, N102 2.57", "F109": "Mo105 1.90", "H110": "H111 0.74", "H111": "H110 0.74"}, "bader_charges_e": {"N91": -1.59, "Mo105": 2.86, "F109": -0.67, "H110": 0.01, "H111": -0.01, "sum over the atoms from the gas": 0.0}, "gap_eV": {"r²SCAN+rVV10": 1.44, "HSE06-D3(BJ)": 2.36}, "dipole_e_Å": -0.4}, {"state": "saddle 1", "is": "a saddle", "energy_eV": 1.41, "lengths_Å": {"Mo105–H110": 1.99, "H110–H111": 0.86, "Mo105–F109": 1.93, "H111–F109": 3.0, "H111–N91": 1.45}, "angles_deg": {"H111–H110–Mo105": 153, "F109–Mo105–H110": 69}, "imaginary_wavenumber_per_cm": 145, "bonded_neighbours_Å": {"N91": "H93 1.01, H92 1.03, Si61 1.75", "Mo105": "O106 1.68, F108 1.87, F107 1.90, F109 1.93, N97 1.94, H110 1.99", "F109": "Mo105 1.93", "H110": "H111 0.86, Mo105 1.99", "H111": "H110 0.86"}, "bader_charges_e": {"N91": -1.58, "Mo105": 2.81, "F109": -0.69, "H110": -0.35, "H111": 0.32}, "gap_eV": {"r²SCAN+rVV10": 1.62, "HSE06-D3(BJ)": 2.52}, "dipole_e_Å": -0.52, "other_bonds_since_the_reactants": "N102–Mo105 parted"}, {"state": "intermediate 1", "is": "a minimum", "energy_eV": 0.63, "lengths_Å": {"Mo105–H110": 1.66, "H110–H111": 2.82, "Mo105–F109": 2.05, "H111–F109": 1.72, "H111–N91": 1.03}, "other_bonds_since_the_reactants": "N102–Mo105 parted"}, {"state": "intermediate 2", "is": "a minimum", "energy_eV": 0.63, "lengths_Å": {"Mo105–H110": 1.66, "H110–H111": 2.79, "Mo105–F109": 2.06, "H111–F109": 1.72, "H111–N91": 1.03}, "other_bonds_since_the_reactants": "N102–Mo105 parted"}, {"state": "saddle 2", "is": "a saddle", "energy_eV": 1.35, "lengths_Å": {"Mo105–H110": 1.65, "H110–H111": 2.06, "Mo105–F109": 3.18, "H111–F109": 1.39, "H111–N91": 1.1}, "angles_deg": {"H111–H110–Mo105": 118, "F109–Mo105–H110": 47}, "imaginary_wavenumber_per_cm": 62, "bonded_neighbours_Å": {"N91": "H93 1.02, H92 1.04, H111 1.10, Si61 1.81", "Mo105": "H110 1.65, O106 1.68, F108 1.85, F107 1.88, N97 1.98", "F109": "none", "H110": "Mo105 1.65", "H111": "N91 1.10"}, "bader_charges_e": {"N91": -1.53, "Mo105": 2.55, "F109": -0.8, "H110": -0.18, "H111": 0.57}, "gap_eV": {"r²SCAN+rVV10": 1.18, "HSE06-D3(BJ)": 2.23}, "dipole_e_Å": -0.15, "other_bonds_since_the_reactants": "N102–Mo105 parted"}, {"state": "the path's end", "is": "a minimum", "energy_eV": 0.71, "lengths_Å": {"Mo105–H110": 1.71, "H110–H111": 2.75, "Mo105–F109": 4.75, "H111–F109": 1.07, "H111–N91": 1.37}, "bonded_neighbours_Å": {"N91": "H93 1.02, H92 1.02, Si61 1.78", "Mo105": "O106 1.67, H110 1.71, F108 1.89, F107 1.92, N97 1.93", "F109": "H111 1.07", "H110": "Mo105 1.71", "H111": "F109 1.07"}, "bader_charges_e": {"N91": -1.53, "Mo105": 2.6, "F109": -0.78, "H110": -0.31, "H111": 0.65}, "gap_eV": {"r²SCAN+rVV10": 1.75, "HSE06-D3(BJ)": 2.74}, "dipole_e_Å": -0.58}, {"state": "the surface after the step", "is": "a minimum", "lengths_Å": {"Mo105–H110": 1.72}, "bonded_neighbours_Å": {"N91": "H93 1.01, H92 1.02, Si61 1.73", "Mo105": "O106 1.67, H110 1.72, F108 1.90, F107 1.92, N97 1.93, N102 2.59", "H110": "Mo105 1.72"}, "bader_charges_e": {"N91": -1.58, "Mo105": 2.61, "H110": -0.33}, "gap_eV": {"r²SCAN+rVV10": 1.7, "HSE06-D3(BJ)": 2.69}, "band_edges_from_the_vacuum_eV": {"r²SCAN+rVV10": {"highest_filled": -5.89, "lowest_empty": -4.19}, "HSE06-D3(BJ)": {"highest_filled": -6.54, "lowest_empty": -3.85}}, "dipole_e_Å": -0.4}, {"state": "the leaving gas", "is": "a molecule of HF", "lengths_Å": {"H111–F109": 0.92}, "bonded_neighbours_Å": {"F109": "H111 0.92", "H111": "F109 0.92"}, "bader_charges_e": {"F109": -0.72, "H111": 0.72}, "homo_lumo_gap_eV": {"r²SCAN+rVV10": 9.74, "HSE06-D3(BJ)": 10.74}}], "positions_Å": {"saddle 1": "Si61 9.43 2.71 12.28; N91 9.06 2.84 13.99; H92 9.76 2.28 14.50; H93 8.13 2.63 14.33; N97 12.26 5.23 13.91; Mo105 11.63 5.61 15.70; O106 12.75 6.80 16.09; F107 12.45 4.03 16.34; F108 10.50 5.30 17.15; F109 10.29 6.90 15.20; H110 10.05 4.73 14.88; H111 9.63 4.04 14.56", "the surface after the step": "Si61 9.42 2.76 12.29; N91 9.01 3.21 13.91; H92 9.75 3.67 14.43; H93 8.57 2.52 14.50; N97 12.27 4.91 13.93; N102 11.68 1.94 14.84; Mo105 12.54 4.23 15.71; O106 12.79 5.70 16.46; F107 14.13 3.22 15.30; F108 12.40 3.07 17.21; H110 10.84 4.21 15.89"}, "notes_on_the_results": {"doubts": ["Its top has no imaginary vibration among the atoms that were moved, so it's very flat, or needs more of the face to move."]}}, {"sort": "transfer of its hydrogen to the fragment's O", "equation": "MoOF₃* + H₂ → MoHF₃(OH)*", "reacting_bonds": {"where_the_path's_search_began": "at the grafted Mo, with the molecule's hydrogen going straight to the O", "bonds_to_form": ["H111–O106", "Mo105–H110"], "bonds_to_break": ["H110–H111"]}, "outcome": "One saddle was found on the path.", "values": [{"quantity": "barrier, from the bound molecule to the highest saddle", "eV": {"r²SCAN+rVV10": 2.28, "HSE06-D3(BJ)": 2.42, "optB88-vdW": 2.32, "rev-vdW-DF2": 2.27}, "agreement": "The slab's 4 methods with dispersion span 0.15 eV, or 7% of r²SCAN+rVV10's value."}, {"quantity": "energy of the highest saddle, from the reactants apart", "eV": {"r²SCAN+rVV10": 2.2, "HSE06-D3(BJ)": 2.31, "optB88-vdW": 2.22, "rev-vdW-DF2": 2.19}, "agreement": "The slab's 4 methods with dispersion agree on the sign, and span 0.12 eV, or 5% of r²SCAN+rVV10's value."}, {"quantity": "reaction energy with all the products on the surface, from the reactants apart", "eV": {"r²SCAN+rVV10": 1.29, "HSE06-D3(BJ)": 1.18, "optB88-vdW": 1.31, "rev-vdW-DF2": 1.32}, "agreement": "The slab's 4 methods with dispersion agree on the sign, and span 0.14 eV, or 11% of r²SCAN+rVV10's value."}], "states": [{"state": "the saddle", "is": "a saddle", "energy_eV": 2.2, "lengths_Å": {"H111–O106": 1.21, "Mo105–H110": 1.9, "H110–H111": 1.04}, "angles_deg": {"H110–H111–O106": 140, "H111–H110–Mo105": 74}, "imaginary_wavenumber_per_cm": 1454, "bonded_neighbours_Å": {"Mo105": "O106 1.80, F109 1.87, F108 1.88, F107 1.90, H110 1.90, H111 1.90, N97 1.90", "O106": "H111 1.21, Mo105 1.80", "H110": "Mo105 1.90", "H111": "O106 1.21, Mo105 1.90"}, "bader_charges_e": {"Mo105": 2.77, "O106": -0.88, "H110": -0.32, "H111": 0.42, "sum over the atoms from the gas": 0.1}, "gap_eV": {"r²SCAN+rVV10": 0.78, "HSE06-D3(BJ)": 1.71}, "dipole_e_Å": -0.08, "other_bonds_since_the_reactants": "N102–Mo105 parted"}, {"state": "the path's end", "is": "a minimum", "energy_eV": 1.29, "lengths_Å": {"H111–O106": 0.96, "Mo105–H110": 1.68, "H110–H111": 2.14}, "bonded_neighbours_Å": {"Mo105": "H110 1.68, F109 1.88, F107 1.89, F108 1.90, N97 1.89, O106 1.89", "O106": "H111 0.96, Mo105 1.89", "H110": "Mo105 1.68", "H111": "O106 0.96"}, "bader_charges_e": {"Mo105": 2.69, "O106": -1.05, "H110": -0.24, "H111": 0.6, "sum over the atoms from the gas": 0.36}, "gap_eV": {"r²SCAN+rVV10": 0.71, "HSE06-D3(BJ)": 1.65}, "dipole_e_Å": 0.07, "other_bonds_since_the_reactants": "N102–Mo105 parted"}]}], "rates": {"about": "Rates are by transition-state theory, from each named method's energies on r²SCAN+rVV10's structures, with a value for each temperature. The spread is the range of the methods' logarithms. rev-vdW-DF2 and optB88-vdW are close kin, so their agreement shows little. Gases are ideal, with their translation, rigid rotation, symmetry number and spin. Calculated vibrations are r²SCAN+rVV10's harmonic ones, of the whole molecule and of the surface's light atoms that it engages. A small imaginary one counts as real, and any under 50 cm⁻¹ is raised to that. Estimated vibrations come from a rule of ours, which turns a gas's rigid motions into soft vibrations and is fitted to calculated ones, so their prefactors are only typical ones. On 919 calculated states, most of them outside that fit, it misses the free energy's thermal part by 12% on average (about 13-fold in a rate at 280 °C), and by far more with bulky ligands, so it's shifted to match a like calculated state where there is one. Where H₂ meets a precursor's fragment, the estimate for a top or an added product is instead the median of the like calculated ones, which misses those by 7% on average. Every site is taken to cover 0.2 nm², to match the calculated one, to ignore its neighbours and to trap each molecule that strikes it while it's empty. Desorption follows from that by detailed balance. “At once” marks a constant over kT/h, about 10¹³ s⁻¹, where this theory fails and no spread is given. A reaction's rate is how fast an unreacted site is converted for good, if that were its only reaction. A product can fall back until its by-product leaves, or until a further step uses it up, which is assumed to take a second. Only the time that a site spends unreacted is counted, so a rate can exceed that step's. The rate includes the wait for a molecule, so it can't exceed the collisions, and methods that all reach that limit may still differ on the barrier. Tunnelling, other conformers and a weakly bound molecule's free gliding are left out, so the spread isn't the whole error. These are single steps on an ideal face, and not rates of growth.", "celsius": [150, 250, 350, 450], "gas_pressure_Pa": 10, "log10_collisions_with_a_site_per_second": [5.3, 5.2, 5.2, 5.1], "the_whole_molecule": {"vibrations": "calculated", "entropy_of_adsorption_J_per_mol_K_at_250_C_and_1_bar": -76, "desorption": {"log10_rate_constant_per_second": {"r²SCAN+rVV10": ["at once", "at once", 13.0, 13.0], "rev-vdW-DF2": ["at once", "at once", 13.0, 13.0], "optB88-vdW": [12.8, 12.8, 12.9, 12.8], "HSE06-D3(BJ)": [12.8, 12.8, 12.9, 12.8], "spread": [null, null, 0.1, 0.2]}}, "log10_share_of_sites_taken_if_it_did_not_react": {"r²SCAN+rVV10": [-7.8, -7.9, -7.9, -7.9], "rev-vdW-DF2": [-7.8, -7.9, -7.9, -7.9], "optB88-vdW": [-7.5, -7.6, -7.7, -7.7], "HSE06-D3(BJ)": [-7.5, -7.6, -7.7, -7.7], "spread": [0.3, 0.3, 0.2, 0.2]}}, "reactions": [{"equation": "MoOF₃* + H₂ → MoHOF₂* + HF", "vibrations": "calculated", "over_its_transition_state_from_the_bound_molecule": {"log10_prefactor_per_second_at_250_C": 9.8, "arrhenius_activation_energy_eV_at_250_C": {"r²SCAN+rVV10": 1.48, "rev-vdW-DF2": 1.45, "optB88-vdW": 1.51, "HSE06-D3(BJ)": 1.47}, "log10_rate_constant_per_second": {"r²SCAN+rVV10": [-7.9, -4.5, -2.2, -0.6], "rev-vdW-DF2": [-7.5, -4.2, -2.0, -0.4], "optB88-vdW": [-8.2, -4.8, -2.5, -0.8], "HSE06-D3(BJ)": [-7.7, -4.4, -2.1, -0.5], "spread": [0.7, 0.6, 0.5, 0.4]}}, "log10_reverse_rate_constant_per_second": {"r²SCAN+rVV10": [4.5, 6.0, 7.1, 7.8], "rev-vdW-DF2": [4.7, 6.2, 7.2, 7.9], "optB88-vdW": [4.9, 6.3, 7.3, 8.0], "HSE06-D3(BJ)": [2.5, 4.4, 5.7, 6.6], "spread": [2.4, 1.9, 1.6, 1.4]}, "desorption_of_its_by_product": {"log10_prefactor_per_second_at_250_C": 16.1, "arrhenius_activation_energy_eV_at_250_C": {"r²SCAN+rVV10": 0.51, "rev-vdW-DF2": 0.44, "optB88-vdW": 0.46, "HSE06-D3(BJ)": 0.41}, "log10_rate_constant_per_second": {"r²SCAN+rVV10": [10.0, 11.2, 12.0, 12.5], "rev-vdW-DF2": [10.9, 11.9, 12.6, 13.0], "optB88-vdW": [10.7, 11.7, 12.4, 12.9], "HSE06-D3(BJ)": [11.3, 12.2, 12.8, "at once"], "spread": [1.3, 1.0, 0.8, null]}}, "log10_chance_that_a_colliding_molecule_reacts_before_it_leaves": {"r²SCAN+rVV10": [-20.9, -17.5, -15.2, -13.6], "rev-vdW-DF2": [-20.6, -17.3, -15.0, -13.4], "optB88-vdW": [-21.0, -17.6, -15.3, -13.6], "HSE06-D3(BJ)": [-20.5, -17.2, -15.0, -13.3], "spread": [0.5, 0.4, 0.3, 0.3]}, "log10_rate_per_site_per_second_if_it_were_the_only_reaction": {"r²SCAN+rVV10": [-15.7, -12.3, -10.1, -8.4], "rev-vdW-DF2": [-15.4, -12.1, -9.8, -8.2], "optB88-vdW": [-15.8, -12.4, -10.1, -8.5], "HSE06-D3(BJ)": [-15.3, -12.0, -9.8, -8.2], "spread": [0.5, 0.4, 0.3, 0.3]}}, {"equation": "MoOF₃* + H₂ → MoHF₃(OH)*", "note": "By r²SCAN+rVV10 at 150 °C its product mostly falls back, so its rate rests on the assumed further step, and would be higher if that is quicker.", "vibrations": "calculated and estimated", "over_its_transition_state_from_the_bound_molecule": {"log10_prefactor_per_second_at_250_C": 10.5, "log10_rate_constant_per_second": {"r²SCAN+rVV10": [-16.3, -11.2, -7.7, -5.2], "rev-vdW-DF2": [-16.2, -11.1, -7.6, -5.1], "optB88-vdW": [-16.8, -11.6, -8.0, -5.5], "HSE06-D3(BJ)": [-17.9, -12.5, -8.8, -6.1], "spread": [1.7, 1.4, 1.2, 1.0]}}, "log10_rate_per_site_per_second_if_it_were_the_only_reaction": {"r²SCAN+rVV10": [-27.6, -24.4, -22.2, -20.6], "rev-vdW-DF2": [-28.0, -24.6, -22.4, -20.8], "optB88-vdW": [-27.9, -24.6, -22.3, -20.7], "HSE06-D3(BJ)": [-26.4, -23.4, -21.3, -19.8], "spread": [1.6, 1.2, 1.1, 1.0]}}]}, "notes_on_the_results": {"doubts": ["The fragment is taken as given. By r²SCAN+rVV10 at 250 °C and 10 Pa it forms at 10^4.2 s⁻¹ for each site."]}, "run_times": ["r²SCAN+rVV10 relaxation, with the learned potential PET-MAD choosing the steps, 8 runs (109 to 111 atoms): 39 to 295 s each on 16 vCPUs (AMD EPYC, Intel Xeon).", "r²SCAN+rVV10 single point, with a search for lower electronic states, 17 runs (109 to 111 atoms): 69 to 349 s each on 16 vCPUs (AMD EPYC, Intel Xeon).", "r²SCAN+rVV10 relaxation of a molecule in the DFT code, with the learned potential PET-MAD choosing the steps, 2 runs (2 atoms): 11 to 17 s each on 8 vCPUs (AMD EPYC, Intel Xeon).", "r²SCAN+rVV10 single point of a molecule in the DFT code, with a search for lower electronic states, 2 runs (2 atoms): 14 to 41 s each on 8 vCPUs (AMD EPYC, Intel Xeon).", "search for the step's paths with the learned potential PET-MAD and D3(BJ), 2 runs (111 atoms): 2,248 to 5,504 s each on 16 vCPUs (AMD EPYC).", "first guesses at the step's saddles with the learned potential PET-MAD and D3(BJ), 2 runs (111 atoms): 381 to 400 s each on 16 vCPUs (Intel Xeon).", "searches for saddles and their ends with a learned potential, and not DFT, 6 runs (111 atoms): 18 to 187 s each on one shared H100.", "turning groups about their bonds, with no energies, 2 runs: 2 to 3 s each on 4 vCPUs (AMD EPYC).", "checks of the proposed structures with the learned potential PET-MAD and D3(BJ), 2 runs (111 atoms): 232 to 246 s each on 8 vCPUs (AMD EPYC, Intel Xeon).", "r²SCAN+rVV10 search for saddles and their ends in the DFT code, with the learned potential PET-MAD choosing the steps, 2 runs (111 atoms): 668 to 1,647 s each on 32 vCPUs (AMD EPYC).", "anneals by molecular dynamics, and relaxations with a learned potential, and not DFT, 2 runs (109 to 111 atoms): 21 to 61 s each on one shared H100.", "rev-vdW-DF2 single point of a molecule in the DFT code, with a search for lower electronic states, 2 runs (2 atoms): 11 to 31 s each on 8 vCPUs (AMD EPYC, Intel Xeon).", "optB88-vdW single point of a molecule in the DFT code, with a search for lower electronic states, 2 runs (2 atoms): 9 to 36 s each on 8 vCPUs (AMD EPYC, Intel Xeon).", "HSE06-D3(BJ) single point of a molecule in the DFT code, with a search for lower electronic states, 2 runs (2 atoms): 13 to 36 s each on 8 vCPUs (AMD EPYC, Intel Xeon).", "rev-vdW-DF2 single point, with a search for lower electronic states (109 atoms): 36 s on 16 vCPUs (AMD EPYC).", "optB88-vdW single point, with a search for lower electronic states (109 atoms): 55 s on 16 vCPUs (AMD EPYC).", "HSE06-D3(BJ) single point, with a search for lower electronic states (109 atoms): 339 s on 16 vCPUs (Intel Xeon).", "rev-vdW-DF2 single points on 5 structures in the DFT code, with a search for lower electronic states (111 atoms): 244 s on 16 vCPUs (AMD EPYC).", "optB88-vdW single points on 5 structures in the DFT code, with a search for lower electronic states (111 atoms): 616 s on 16 vCPUs (Intel Xeon).", "HSE06-D3(BJ) single points on 5 structures in the DFT code, with a search for lower electronic states (111 atoms): 1,751 s on 16 vCPUs (Intel Xeon).", "rev-vdW-DF2 single points on 3 structures in the DFT code, with a search for lower electronic states (111 atoms): 107 s on 16 vCPUs (AMD EPYC).", "optB88-vdW single points on 3 structures in the DFT code, with a search for lower electronic states (111 atoms): 164 s on 16 vCPUs (AMD EPYC).", "HSE06-D3(BJ) single points on 3 structures in the DFT code, with a search for lower electronic states (111 atoms): 1,035 s on 16 vCPUs (Intel Xeon).", "r²SCAN+rVV10 force constants by finite differences in the DFT code, 7 runs (109 to 111 atoms): 133 to 956 s each on 16 vCPUs (AMD EPYC, Intel Xeon).", "r²SCAN+rVV10 force constants by finite differences in the DFT code, 2 runs (2 atoms): 23 to 49 s each on 8 vCPUs (AMD EPYC, Intel Xeon)."]}